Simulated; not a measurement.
{"material": "Pm-3n V₃Sb(100) on Pm-3m NbO(100)", "family": "joints between two conductors", "design": {"substrate": "NbO", "film": "V3Sb", "fit": 1}, "method": "One abrupt interface between two stoichiometric slabs in vacuum, at 0 K, with the film strained to the substrate. Indices are on the axes of each space group's standard setting. Each crystal was relaxed beforehand in r²SCAN+rVV10 in VASP. The learned potential PET-MAD ranked its faces and endings, and with D3 chose the arrangement, and but for magnetic metals and some other magnets set the film's thinning and inner displacements and each slab's far face, which DFT holds as they are. r²SCAN+rVV10 in our DFT code (PAW, 480 eV, dipole correction) relaxed up to 6 Å on each side of the interface, and the same atoms of each slab alone, for up to three pairs of endings. The values are those of the pair with the highest work of separation less the cost of its two cuts, which is the potential's less what the bare slabs gain in DFT.", "check_against_measurements": {"summary": "The works were compared with published values for 30 pairs. The 6 pairs of solid elements, whose values rest on estimated surface energies, were 0.27 J/m² off (root mean square), but the 24 of a metal on a carbide, nitride or boride, mostly measured as liquid drops and then raised by 28% (the median by which the solid metals' calculated surface energies exceed their liquids' measured surface tensions), were 1.3 J/m² too high on average, and their differences hardly beat predicting none (1.15 against 1.26 J/m²). The work functions of 41 faces, nearly all of elements, were 0.31 eV off, and 0.11 eV too low on average. Works between other compounds, and the distance, are unchecked. About a fifth of the library was added after this comparison: most of its magnets, ordered alloys and semimetals, every crystal of over 24 atoms, and those with Pr, Nd or a noble gas.", "properties": {"work of separation": {"bar": "missed, with an error in a change of 1.18 J/m², against a bar of 0.45 and 1.44 for predicting no change", "least_change_taken_as_resolved": "1.45 J/m²"}, "contact potential": {"bar": "missed, with an error in a change of 0.41 eV, against a bar of 0.30 and 0.82 for predicting no change", "least_change_taken_as_resolved": "0.45 eV"}}}, "warnings": ["Nothing tests how far the two crystals would react in time, or whether this interface could be grown. Other faces, endings or oxygen contents can give very different values."], "substrate": {"formula": "NbO", "space_group": "Pm-3m", "lattice_lengths_A": [4.208, 4.208, 4.208], "face": "(100)", "cells_in_the_ending": 1, "outer_planes_before_relaxing": "Nb₂O, NbO₂ at 2.1 Å", "on_the_relaxed_bare_face": "each element's outermost atom lies at a depth of 0.0 Å for O and 0.5 Å for Nb", "bare_work_function_eV": 3.04}, "film": {"formula": "V3Sb", "space_group": "Pm-3n", "lattice_lengths_A": [4.899, 4.899, 4.899], "face": "(100)", "cells_in_the_ending": 1, "outer_planes_before_relaxing": "V, V₂Sb at 1.2 Å, V at 2.4 Å", "on_the_relaxed_bare_face": "each element's outermost atom lies at a depth of 0.0 Å for V and 0.9 Å for Sb", "note": "The lattice lengths are the unstrained crystal's, and the bare levels the strained film's.", "bare_work_function_eV": 3.42}, "fit": "4 cells of V₃Sb(100) on 5 of NbO(100), with [001] along [012], in 88.6 Å² and 170 atoms; the film is strained by −4.0% and −4.0% in the plane and +2.2% along its normal", "values": {"work_of_separation_J_per_m2": 3.9, "shortest_distance_across_A": 2.0, "contact_potential_eV": 0.38}, "standard_errors": {}, "definitions": {"work_of_separation_J_per_m2": "The energy to part the interface into two relaxed slabs, with the film still strained.", "shortest_distance_across_A": "The shortest distance between an atom of the substrate and one of the film.", "contact_potential_eV": "The film's work function less the substrate's, on the bare faces that join."}, "search": ["the learned potential PET-MAD, with D3's dispersion, relaxed 32 placings of 4 pairs of endings, and has a work of separation of 4.01 J/m² for this one", "NbO ends, before relaxing and in one cell of its face, in Nb₂O, NbO₂ at 2.1 Å", "V₃Sb ends, before relaxing and in one cell of its face, in V, V₂Sb at 1.2 Å, V at 2.4 Å"], "other_endings": ["in the same DFT with V₃Sb ending in V₂Sb, V at 1.2 Å, V₂Sb at 2.4 Å, which ranks 0.84 J/m² behind: contact potential +1.38 eV and work of separation 3.13 J/m², with a bare work function of 4.42 eV for V₃Sb and V–O nearest across (its joined cell's furthest atom, of Nb, moved 0.50 Å)"], "bonding": "shortest distance across 2.00 Å (V–O, the film's atom first); contacts within 1.17 times their covalent radii and 0.7 Å of both atoms' shortest: V–O 2.3 per nm² at 2.00 Å, V–Nb 27.1 per nm² at 2.55–3.27 Å, Sb–Nb 6.8 per nm² at 2.96–3.18 Å", "structure": {"cell_A": [[4.208, 8.417, 0.0], [-8.417, 4.208, 0.0], [0.0, 0.0, 38.4]], "symbols": "Nb O O Nb Nb O Nb O O Nb Nb O Nb O O Nb Nb O Nb O O Nb Nb O Nb O O Nb Nb O Nb O O Nb Nb O Nb O O Nb Nb O Nb O O Nb Nb O Nb O O Nb Nb O Nb O O Nb Nb O Nb O O Nb Nb O Nb O O Nb Nb O Nb O O Nb Nb O Nb O O Nb Nb O Nb O O Nb Nb O V V Sb V V V Sb V V V Sb V V V Sb V V V Sb V V V Sb V V V Sb V V V Sb V V V Sb V V V Sb V V V Sb V V V Sb V V V Sb V V V Sb V V V Sb V V V Sb V V V Sb V V V Sb V V V Sb V V V Sb V", "substrate_atoms": 90, "positions_from_the_learned_potential_A": [[-2.11, 6.32, 7.52], [-2.11, 4.21, 7.39], [-4.22, 6.32, 7.39], [-4.21, 6.32, 9.41], [-2.11, 4.2, 9.41], [-4.21, 4.21, 9.58], [-2.11, 6.32, 11.67], [-2.12, 4.22, 11.6], [-4.21, 6.32, 11.6], [-4.21, 6.32, 13.71], [-2.11, 4.2, 13.72], [-4.21, 4.21, 13.71], [-2.09, 6.32, 15.78], [-2.11, 4.21, 15.85], [-4.2, 6.3, 15.8], [-4.11, 6.39, 17.92], [-2.1, 4.21, 18.0], [-4.22, 4.24, 17.71], [-2.11, 10.53, 7.52], [-2.11, 8.42, 7.39], [-4.22, 10.53, 7.39], [-4.21, 10.53, 9.41], [-2.11, 8.41, 9.41], [-4.21, 8.42, 9.58], [-2.11, 10.53, 11.67], [-2.12, 8.42, 11.6], [-4.21, 10.52, 11.6], [-4.21, 10.53, 13.72], [-2.1, 8.44, 13.71], [-4.21, 8.42, 13.72], [-2.1, 10.54, 15.79], [-2.11, 8.43, 15.79], [-4.21, 10.52, 15.81], [-4.21, 10.53, 17.94], [-2.08, 8.4, 17.93], [-4.18, 8.48, 17.62], [-6.31, 6.32, 7.52], [-6.32, 4.21, 7.39], [-0.01, 2.11, 7.39], [-0.0, 2.11, 9.41], [-6.32, 4.2, 9.41], [-0.0, 0.01, 9.58], [-6.32, 6.32, 11.67], [-6.32, 4.22, 11.6], [-0.01, 2.11, 11.6], [0.01, 2.11, 13.71], [-6.31, 4.2, 13.71], [-0.0, 0.0, 13.72], [-6.31, 6.32, 15.75], [-6.3, 4.22, 15.81], [-0.01, 2.12, 15.81], [-0.09, 2.03, 17.93], [-6.36, 4.27, 17.96], [-4.23, 12.58, 17.62], [2.1, 6.32, 7.52], [2.1, 4.21, 7.39], [-0.01, 6.32, 7.39], [-0.0, 6.32, 9.41], [-6.32, 8.41, 9.41], [-0.0, 4.21, 9.58], [2.1, 6.32, 11.67], [2.09, 4.22, 11.6], [-0.01, 6.32, 11.6], [0.02, 6.32, 13.71], [-6.31, 8.41, 13.71], [-0.01, 4.21, 13.71], [2.1, 6.3, 15.79], [2.08, 4.21, 15.82], [0.01, 6.27, 15.81], [-0.12, 6.34, 17.97], [-6.26, 8.35, 17.96], [0.02, 4.18, 17.71], [-2.11, 2.12, 7.52], [2.1, 8.42, 7.39], [-4.22, 2.11, 7.39], [-4.21, 2.11, 9.41], [2.1, 8.41, 9.41], [-0.0, 8.42, 9.58], [-2.11, 2.11, 11.67], [2.09, 8.42, 11.6], [-4.21, 2.11, 11.6], [-0.02, 10.53, 13.71], [2.1, 8.38, 13.71], [-0.0, 8.42, 13.72], [-2.11, 2.11, 15.78], [2.11, 8.41, 15.79], [-4.22, 2.15, 15.81], [-4.08, 2.09, 17.97], [2.08, 8.44, 17.93], [0.0, 8.42, 17.58], [-0.14, 0.59, 30.64], [-6.17, 3.61, 30.63], [-6.32, 6.31, 31.01], [0.0, 3.15, 29.57], [-6.81, 5.3, 28.35], [-5.8, 7.31, 28.35], [-1.04, 1.05, 28.19], [0.01, 3.15, 27.03], [-0.02, 0.54, 25.79], [-6.28, 3.66, 25.79], [-6.31, 6.31, 25.79], [-0.01, 3.12, 24.55], [-6.83, 5.32, 23.23], [-5.79, 7.3, 23.23], [-1.07, 1.05, 23.24], [0.1, 3.12, 22.05], [-0.12, 0.62, 20.68], [-6.35, 3.8, 21.07], [-6.31, 6.31, 20.22], [0.12, 3.94, 19.67], [1.96, 4.8, 30.64], [-4.07, 7.82, 30.63], [-4.21, 10.52, 31.01], [2.11, 7.36, 29.57], [-4.7, 9.51, 28.35], [-3.7, 11.52, 28.35], [1.06, 5.26, 28.19], [2.11, 7.36, 27.03], [2.08, 4.75, 25.79], [-4.17, 7.87, 25.79], [-4.2, 10.52, 25.79], [2.13, 7.38, 24.53], [-4.7, 9.48, 23.32], [-3.7, 11.56, 23.31], [1.08, 5.25, 23.4], [2.07, 7.35, 22.02], [2.15, 4.62, 21.07], [-4.09, 7.78, 20.68], [-4.2, 10.51, 20.86], [1.96, 6.41, 19.51], [-4.35, 2.69, 30.64], [-1.96, 1.5, 30.63], [-2.11, 4.2, 31.01], [-4.21, 5.26, 29.57], [-2.6, 3.2, 28.35], [-1.6, 5.21, 28.35], [-5.25, 3.15, 28.19], [-4.2, 5.26, 27.03], [-4.23, 2.64, 25.79], [-2.07, 1.56, 25.79], [-2.1, 4.2, 25.79], [-4.18, 5.29, 24.55], [-2.63, 3.17, 23.37], [-1.56, 5.24, 23.37], [-5.27, 3.16, 23.4], [-4.3, 5.3, 22.06], [-4.21, 2.58, 21.06], [-2.02, 1.65, 20.25], [-2.1, 4.21, 20.98], [-4.32, 4.49, 19.66], [-2.25, 6.9, 30.64], [0.14, 5.71, 30.63], [-0.0, 8.41, 31.01], [-2.1, 9.47, 29.57], [-0.5, 7.41, 28.35], [0.51, 9.42, 28.35], [-3.15, 7.36, 28.19], [-2.1, 9.46, 27.03], [-2.13, 6.85, 25.79], [0.04, 5.77, 25.79], [0.01, 8.41, 25.79], [-2.11, 9.44, 24.53], [-0.48, 7.42, 23.22], [0.49, 9.41, 23.21], [-3.12, 7.36, 23.24], [-2.05, 9.48, 22.02], [-2.16, 6.75, 20.2], [0.02, 5.84, 21.06], [0.0, 8.42, 20.5], [-1.95, 10.44, 19.51]], "relaxed_positions_A": [[-2.11, 6.32, 7.52], [-2.11, 4.21, 7.39], [-4.22, 6.32, 7.39], [-4.21, 6.32, 9.41], [-2.11, 4.2, 9.41], [-4.21, 4.21, 9.58], [-2.11, 6.32, 11.67], [-2.12, 4.22, 11.6], [-4.21, 6.32, 11.6], [-4.22, 6.32, 13.7], [-2.11, 4.21, 13.71], [-4.21, 4.21, 13.74], [-2.1, 6.31, 15.8], [-2.11, 4.21, 15.81], [-4.21, 6.32, 15.76], [-4.17, 6.41, 17.89], [-2.11, 4.21, 17.98], [-4.23, 4.25, 17.68], [-2.11, 10.53, 7.52], [-2.11, 8.42, 7.39], [-4.22, 10.53, 7.39], [-4.21, 10.53, 9.41], [-2.11, 8.41, 9.41], [-4.21, 8.42, 9.58], [-2.11, 10.53, 11.67], [-2.12, 8.42, 11.6], [-4.21, 10.52, 11.6], [-4.22, 10.53, 13.71], [-2.11, 8.43, 13.7], [-4.21, 8.42, 13.73], [-2.1, 10.53, 15.83], [-2.11, 8.43, 15.77], [-4.21, 10.53, 15.79], [-4.22, 10.53, 17.92], [-2.1, 8.37, 17.92], [-4.18, 8.48, 17.59], [-6.31, 6.32, 7.52], [-6.32, 4.21, 7.39], [-0.01, 2.11, 7.39], [-0.0, 2.11, 9.41], [-6.32, 4.2, 9.41], [-0.0, 0.01, 9.58], [-6.32, 6.32, 11.67], [-6.32, 4.22, 11.6], [-0.01, 2.11, 11.6], [-0.01, 2.11, 13.7], [-6.32, 4.2, 13.71], [-0.01, 0.0, 13.73], [-6.32, 6.32, 15.82], [-6.31, 4.22, 15.79], [-0.01, 2.11, 15.76], [-0.05, 2.02, 17.89], [-6.38, 4.27, 17.94], [-4.25, 12.57, 17.59], [2.1, 6.32, 7.52], [2.1, 4.21, 7.39], [-0.01, 6.32, 7.39], [-0.0, 6.32, 9.41], [-6.32, 8.41, 9.41], [-0.0, 4.21, 9.58], [2.1, 6.32, 11.67], [2.09, 4.22, 11.6], [-0.01, 6.32, 11.6], [0.0, 6.31, 13.71], [-6.32, 8.44, 13.71], [-0.01, 4.21, 13.74], [2.09, 6.31, 15.83], [2.08, 4.21, 15.79], [-0.0, 6.29, 15.8], [-0.1, 6.33, 17.96], [-6.25, 8.37, 17.94], [0.01, 4.18, 17.68], [-2.11, 2.12, 7.52], [2.1, 8.42, 7.39], [-4.22, 2.11, 7.39], [-4.21, 2.11, 9.41], [2.1, 8.41, 9.41], [-0.0, 8.42, 9.58], [-2.11, 2.11, 11.67], [2.09, 8.42, 11.6], [-4.21, 2.11, 11.6], [-0.01, 10.53, 13.71], [2.1, 8.41, 13.7], [-0.01, 8.42, 13.74], [-2.12, 2.12, 15.8], [2.09, 8.42, 15.77], [-4.22, 2.13, 15.8], [-4.12, 2.1, 17.96], [2.09, 8.48, 17.92], [-0.01, 8.42, 17.6], [-0.15, 0.59, 30.72], [-6.18, 3.61, 30.71], [-6.33, 6.31, 31.09], [-0.01, 3.16, 29.65], [-6.82, 5.31, 28.42], [-5.82, 7.32, 28.43], [-1.06, 1.05, 28.27], [-0.01, 3.16, 27.11], [-0.03, 0.54, 25.86], [-6.29, 3.67, 25.87], [-6.32, 6.31, 25.87], [-0.03, 3.13, 24.6], [-6.84, 5.34, 23.27], [-5.8, 7.28, 23.27], [-1.09, 1.06, 23.28], [0.08, 3.11, 22.08], [-0.12, 0.6, 20.72], [-6.34, 3.77, 21.08], [-6.32, 6.31, 20.23], [0.11, 3.86, 19.65], [1.95, 4.8, 30.72], [-4.08, 7.82, 30.71], [-4.22, 10.52, 31.09], [2.09, 7.37, 29.65], [-4.72, 9.51, 28.42], [-3.71, 11.53, 28.43], [1.05, 5.26, 28.27], [2.1, 7.36, 27.11], [2.07, 4.75, 25.86], [-4.18, 7.88, 25.87], [-4.21, 10.52, 25.87], [2.11, 7.38, 24.59], [-4.7, 9.49, 23.36], [-3.72, 11.55, 23.36], [1.06, 5.24, 23.45], [2.07, 7.35, 22.05], [2.12, 4.65, 21.09], [-4.1, 7.81, 20.72], [-4.21, 10.52, 20.89], [1.95, 6.48, 19.54], [-4.36, 2.7, 30.72], [-1.98, 1.51, 30.71], [-2.12, 4.21, 31.09], [-4.22, 5.26, 29.65], [-2.61, 3.2, 28.42], [-1.61, 5.21, 28.43], [-5.26, 3.15, 28.27], [-4.21, 5.26, 27.11], [-4.24, 2.64, 25.86], [-2.08, 1.56, 25.87], [-2.11, 4.21, 25.87], [-4.19, 5.28, 24.6], [-2.64, 3.18, 23.4], [-1.58, 5.23, 23.4], [-5.28, 3.17, 23.44], [-4.3, 5.31, 22.08], [-4.26, 2.62, 21.03], [-2.01, 1.59, 20.41], [-2.11, 4.21, 20.97], [-4.33, 4.57, 19.65], [-2.26, 6.91, 30.72], [0.13, 5.71, 30.71], [-0.02, 8.42, 31.09], [-2.11, 9.47, 29.65], [-0.51, 7.41, 28.42], [0.5, 9.42, 28.43], [-3.16, 7.36, 28.27], [-2.11, 9.47, 27.11], [-2.14, 6.85, 25.86], [0.02, 5.77, 25.87], [-0.01, 8.42, 25.87], [-2.12, 9.45, 24.59], [-0.49, 7.42, 23.28], [0.48, 9.41, 23.28], [-3.13, 7.36, 23.28], [-2.08, 9.49, 22.05], [-2.2, 6.82, 20.39], [0.04, 5.79, 21.04], [-0.01, 8.42, 20.57], [-1.97, 10.36, 19.54]], "largest_force_eV_per_A": 0.071}, "run_times": ["structure search with the learned potential PET-MAD and D3 (170 atoms): 477 s on 16 vCPUs (AMD EPYC).", "r²SCAN+rVV10 relaxation of a slab in our DFT code, 5 runs (80 to 170 atoms): 56 to 994 s each on 16 vCPUs (AMD EPYC, Intel Xeon).", "r²SCAN+rVV10 single point of a slab in our DFT code, 2 runs (170 atoms): 172 to 258 s each on 60 vCPUs (Intel Xeon).", "r²SCAN+rVV10 single point of a slab in our DFT code, 3 runs (80 to 90 atoms): 42 to 201 s each on 16 vCPUs (AMD EPYC, Intel Xeon)."]}